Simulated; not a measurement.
{"material": "amorphous Sc₀.₆Mg₀.₄O₁.₃ on InGaSb₂", "family": "amorphous insulators on silicon, germanium and other cubic channels", "design": {"channel": "InGaSb2", "host": "Sc", "guest": "Mg", "share": 0.4, "nitrogen": 0}, "what": "one periodic stack of amorphous Sc₀.₆Mg₀.₄O₁.₃ and InGaSb₂(001), with two interfaces", "formula": "Ga24In24Mg32Sc48O116Sb40", "method": "A stack is periodic, with two abrupt interfaces on InGaSb₂(001), and has no native oxide, interlayer, hydrogen or fixed charge. Both of the channel's faces end in Ga and In. The insulator has just enough extra anions to take the electrons of the faces' cut bonds. The channel is an unstrained, ordered cell of eight atoms, and not a random alloy. The insulator was melted and quenched between the faces by the learned potential PET-MAD, with every mass set to 25 u, under restraints that keep the channel whole, its back bonds free of anions, the anions apart and the film unpolarised. Then r²SCAN relaxed it for up to about eight steps at one k-point, with the channel's inner planes held, and lined up the two sides by the potentials at their atoms. The insulator's edges are medians over 6 cells of the glass alone, which PET-MAD quenched and r²SCAN relaxed. They are from PBE0 with 1/ε∞ of exact exchange, in one snapshot of PET-MAD's zero-point and 300 K vibrations. The channel's edges are HSE06's at r²SCAN's lattice, with the valence edge raised as spin–orbit coupling raises r²SCAN's. The code is our DFT code, but for the channel's lattice and spin–orbit shift and the glass's ε∞, which are VASP's.", "check_against_measurements": {"summary": "This method failed its check, against internal photoemission from one group on 12 channels and photoemission from seven groups on silicon. Between channels, a change in the insulator's conduction edge over the channel's valence edge was 0.68 eV off (root mean square), where 0.5 was allowed and predicting no change gives 0.70. A change of insulator was 0.69 eV off for electrons, against 0.64, and 0.87 for holes, against 0.92. Without silica, both were about twice as far off as predicting no change. Against internal photoemission, the conduction edges of insulators other than silica lay 0.5 eV too low on silicon, on average, and 0.5 eV too high on germanium. Barriers for holes were 0.7 eV too high on average, and Al₂O₃'s and HfO₂'s on silicon 0.9 to 2.3 eV too high. Nine of the alloy channels weren't compared, SiGe among them. The channel's gap, which the barrier for electrons subtracts, is unchecked, as are the density, the permittivity and the bonds.", "properties": {}}, "caveats": ["The potential feels no long-range field, and it sets where the ions near the interface end up, and so the interface's dipole. Melting eight pairs again in r²SCAN moved their mean barriers by up to 0.7 eV, and the standard errors leave that out.", "A stack has a gap if r²SCAN gives it over 0.3 eV at its one k-point. The others are averaged in, and the mean is unsound if they are the majority.", "By our own rule, a cell is partly crystallised if its cations' strongest Bragg peak is over half a perfect crystal's. Glassy ones have 0.15 to 0.4 of it, and some lie between.", "The hybrid's gaps of these glasses can miss those of real films by about 2 eV either way. Silica's is 9.9 eV against a measured 8.9 (Afanas'ev and Stesmans, 2000)."], "caution": "Some of these results are doubtful; see the notes after them.", "this_stack": {"electron_barrier_ev": 3.117, "hole_barrier_ev": 2.814, "r2scan_gap_at_one_k_point_ev": 1.009}, "mean_of_all_stacks": {"electron_barrier_ev": 3.097, "hole_barrier_ev": 2.835, "percent_with_a_gap": 100.0}, "partly_crystallised": false, "strongest_bragg_peak_of_the_cations": 0.147, "mean_atom_of_the_channel_faces": {"bonds_to_insulator_anions": 2.125, "bonds_to_insulator_cations": 0.125, "bonds_along_the_face": 0.0, "share_with_under_four_bonds": 0.0}, "largest_force_left_ev_angstrom": 0.027, "quench_ps": 14.4, "structure_from_learned_potential": {"lattice_angstrom": [[12.697, 0.0, 0.0], [0.0, 12.697, 0.0], [0.0, 0.0, 33.534]], "sites_fractional": [["Ga", 0.0105, 0.9441, 0.477], ["In", 0.2199, 0.2544, 0.485], ["Ga", 0.0456, 0.532, 0.473], ["In", 0.2463, 0.7338, 0.4763], ["Ga", 0.5539, 0.018, 0.4805], ["In", 0.7508, 0.2124, 0.474], ["Ga", 0.5292, 0.5332, 0.4655], ["In", 0.7566, 0.7556, 0.4769], ["Sb", 0.1214, 0.3785, 0.4255], ["Sb", 0.3871, 0.1324, 0.4378], ["Sb", 0.1273, 0.8581, 0.4225], ["Sb", 0.3931, 0.6391, 0.4229], ["Sb", 0.6261, 0.3661, 0.4296], ["Sb", 0.9086, 0.11, 0.4305], ["Sb", 0.6255, 0.8797, 0.4264], ["Sb", 0.8958, 0.6316, 0.4284], ["Ga", 0.0013, 0.2481, 0.3798], ["In", 0.2591, 0.0098, 0.3817], ["Ga", 0.9982, 0.7467, 0.3764], ["In", 0.2567, 0.5054, 0.3789], ["Ga", 0.4988, 0.2529, 0.3813], ["In", 0.7602, 0.008, 0.3801], ["Ga", 0.5079, 0.7599, 0.377], ["In", 0.7564, 0.5007, 0.3817], ["Sb", 0.1164, 0.125, 0.3313], ["Sb", 0.3836, 0.375, 0.3313], ["Sb", 0.1164, 0.625, 0.3313], ["Sb", 0.3836, 0.875, 0.3313], ["Sb", 0.6164, 0.125, 0.3313], ["Sb", 0.8836, 0.375, 0.3313], ["Sb", 0.6164, 0.625, 0.3313], ["Sb", 0.8836, 0.875, 0.3313], ["Ga", 0.0, 0.0, 0.284], ["In", 0.25, 0.25, 0.284], ["Ga", 0.0, 0.5, 0.284], ["In", 0.25, 0.75, 0.284], ["Ga", 0.5, 0.0, 0.284], ["In", 0.75, 0.25, 0.284], ["Ga", 0.5, 0.5, 0.284], ["In", 0.75, 0.75, 0.284], ["Sb", 0.1164, 0.375, 0.2367], ["Sb", 0.3836, 0.125, 0.2367], ["Sb", 0.1164, 0.875, 0.2367], ["Sb", 0.3836, 0.625, 0.2367], ["Sb", 0.6164, 0.375, 0.2367], ["Sb", 0.8836, 0.125, 0.2367], ["Sb", 0.6164, 0.875, 0.2367], ["Sb", 0.8836, 0.625, 0.2367], ["Ga", 0.0, 0.25, 0.1893], ["In", 0.25, 0.0, 0.1893], ["Ga", 0.0, 0.75, 0.1893], ["In", 0.25, 0.5, 0.1893], ["Ga", 0.5, 0.25, 0.1893], ["In", 0.75, 0.0, 0.1893], ["Ga", 0.5, 0.75, 0.1893], ["In", 0.75, 0.5, 0.1893], ["Sb", 0.1164, 0.125, 0.142], ["Sb", 0.3836, 0.375, 0.142], ["Sb", 0.1164, 0.625, 0.142], ["Sb", 0.3836, 0.875, 0.142], ["Sb", 0.6164, 0.125, 0.142], ["Sb", 0.8836, 0.375, 0.142], ["Sb", 0.6164, 0.625, 0.142], ["Sb", 0.8836, 0.875, 0.142], ["Ga", 0.9937, 0.0049, 0.0934], ["In", 0.241, 0.257, 0.0932], ["Ga", 0.995, 0.5063, 0.0924], ["In", 0.2591, 0.7394, 0.0933], ["Ga", 0.5019, 0.9976, 0.0949], ["In", 0.7523, 0.2476, 0.0957], ["Ga", 0.4952, 0.5077, 0.094], ["In", 0.7524, 0.7493, 0.0893], ["Sb", 0.1008, 0.3771, 0.0429], ["Sb", 0.3845, 0.1278, 0.0515], ["Sb", 0.1215, 0.8726, 0.05], ["Sb", 0.388, 0.6235, 0.0389], ["Sb", 0.6219, 0.3833, 0.0529], ["Sb", 0.8738, 0.1276, 0.043], ["Sb", 0.6057, 0.8744, 0.0413], ["Sb", 0.8985, 0.6345, 0.0379], ["Ga", 0.9531, 0.2801, 0.9939], ["In", 0.2885, 0.964, 0.0091], ["Ga", 0.0651, 0.7453, 0.9919], ["In", 0.2227, 0.5166, 0.9958], ["Ga", 0.5069, 0.2563, 0.009], ["In", 0.7037, 0.0392, 0.9983], ["Ga", 0.4811, 0.7733, 0.9847], ["In", 0.7659, 0.4806, 0.0014], ["Sc", 0.7214, 0.538, 0.7085], ["O", 0.8539, 0.9451, 0.6752], ["O", 0.8178, 0.6657, 0.526], ["O", 0.716, 0.5208, 0.5704], ["O", 0.4456, 0.3382, 0.9703], ["O", 0.5322, 0.9078, 0.6924], ["Sc", 0.6639, 0.6393, 0.9144], ["O", 0.1769, 0.5847, 0.4905], ["Sc", 0.6088, 0.5041, 0.8325], ["O", 0.3747, 0.8645, 0.9666], ["O", 0.2923, 0.3358, 0.5391], ["O", 0.2842, 0.0323, 0.8445], ["O", 0.2705, 0.5824, 0.7864], ["O", 0.7077, 0.3092, 0.6202], ["O", 0.7076, 0.1418, 0.6893], ["O", 0.589, 0.1567, 0.9843], ["O", 0.705, 0.7073, 0.7186], ["O", 0.2193, 0.6413, 0.7107], ["Mg", 0.8116, 0.0531, 0.7147], ["Mg", 0.8185, 0.8023, 0.6533], ["O", 0.297, 0.0731, 0.5696], ["Sc", 0.2305, 0.7737, 0.7518], ["Sc", 0.816, 0.2322, 0.5796], ["Mg", 0.637, 0.0991, 0.7766], ["Mg", 0.306, 0.9895, 0.5174], ["O", 0.8567, 0.5508, 0.7424], ["O", 0.6987, 0.0258, 0.9374], ["O", 0.6263, 0.6232, 0.4875], ["O", 0.5858, 0.241, 0.7576], ["O", 0.0743, 0.0753, 0.8897], ["O", 0.827, 0.2983, 0.8896], ["O", 0.945, 0.6118, 0.5891], ["O", 0.5057, 0.217, 0.5604], ["Mg", 0.1808, 0.5323, 0.6652], ["O", 0.1663, 0.1156, 0.7271], ["O", 0.9443, 0.7379, 0.6785], ["Sc", 0.0827, 0.0621, 0.7715], ["Mg", 0.9734, 0.3281, 0.5259], ["O", 0.2072, 0.4431, 0.9385], ["Sc", 0.9494, 0.1952, 0.8959], ["Sc", 0.453, 0.3533, 0.5395], ["Mg", 0.1893, 0.269, 0.7294], ["Sc", 0.9544, 0.6662, 0.7342], ["O", 0.762, 0.9134, 0.836], ["Mg", 0.3818, 0.1728, 0.6683], ["O", 0.0064, 0.9728, 0.8185], ["O", 0.0448, 0.3041, 0.8724], ["Mg", 0.1757, 0.7875, 0.6559], ["O", 0.9208, 0.8171, 0.7534], ["O", 0.5089, 0.6367, 0.8164], ["Mg", 0.059, 0.9214, 0.874], ["O", 0.9625, 0.7821, 0.8568], ["Sc", 0.9677, 0.6823, 0.9048], ["Sc", 0.0281, 0.3428, 0.8113], ["Sc", 0.9357, 0.4139, 0.7238], ["O", 0.0649, 0.6449, 0.7756], ["O", 0.6042, 0.8215, 0.7771], ["O", 0.326, 0.289, 0.6296], ["Sc", 0.4885, 0.5727, 0.6208], ["Sc", 0.5774, 0.7476, 0.6833], ["O", 0.5168, 0.681, 0.5727], ["Mg", 0.8633, 0.5267, 0.5504], ["Mg", 0.5948, 0.8907, 0.829], ["O", 0.3312, 0.6552, 0.8788], ["O", 0.2343, 0.0267, 0.9568], ["O", 0.1184, 0.6265, 0.8861], ["O", 0.6074, 0.5518, 0.6582], ["O", 0.7635, 0.1795, 0.7988], ["O", 0.8779, 0.1589, 0.6286], ["Sc", 0.917, 0.7586, 0.5561], ["O", 0.31, 0.0344, 0.6627], ["Mg", 0.2893, 0.5034, 0.5177], ["O", 0.2529, 0.8529, 0.6081], ["Sc", 0.4216, 0.5562, 0.7739], ["O", 0.6187, 0.0847, 0.8636], ["O", 0.4801, 0.6657, 0.7288], ["O", 0.4065, 0.3874, 0.894], ["Sc", 0.8547, 0.0333, 0.8072], ["O", 0.7521, 0.3599, 0.7149], ["O", 0.0062, 0.2007, 0.9532], ["O", 0.4216, 0.2134, 0.8218], ["O", 0.9566, 0.3193, 0.677], ["Sc", 0.5738, 0.127, 0.924], ["Sc", 0.3734, 0.388, 0.6876], ["O", 0.1042, 0.1957, 0.806], ["O", 0.2702, 0.563, 0.5697], ["Mg", 0.8125, 0.2578, 0.6668], ["O", 0.2936, 0.8297, 0.5271], ["Sc", 0.3294, 0.9615, 0.918], ["O", 0.6732, 0.7775, 0.6376], ["O", 0.4525, 0.4359, 0.8169], ["O", 0.1232, 0.6529, 0.6327], ["Mg", 0.2953, 0.4356, 0.6049], ["O", 0.0639, 0.9674, 0.5893], ["O", 0.4429, 0.8708, 0.8594], ["Mg", 0.6169, 0.0365, 0.6594], ["Mg", 0.6079, 0.6717, 0.7707], ["O", 0.5096, 0.3091, 0.6722], ["Sc", 0.1574, 0.5186, 0.7452], ["Sc", 0.6566, 0.6444, 0.5445], ["O", 0.6986, 0.0021, 0.6084], ["O", 0.7457, 0.989, 0.7611], ["O", 0.4609, 0.0014, 0.521], ["O", 0.1825, 0.6662, 0.9744], ["Mg", 0.2555, 0.2225, 0.5829], ["Mg", 0.8131, 0.543, 0.7997], ["Sc", 0.1814, 0.1554, 0.8573], ["Sc", 0.3929, 0.7819, 0.5834], ["Sc", 0.6388, 0.8645, 0.5912], ["O", 0.1204, 0.985, 0.5137], ["O", 0.9009, 0.8793, 0.5048], ["O", 0.3522, 0.5255, 0.6519], ["O", 0.4777, 0.4239, 0.5909], ["O", 0.6902, 0.4949, 0.944], ["Mg", 0.0256, 0.8247, 0.7989], ["O", 0.5421, 0.5482, 0.8876], ["O", 0.6813, 0.0715, 0.4989], ["O", 0.9561, 0.5155, 0.9095], ["Sc", 0.4834, 0.7182, 0.8721], ["O", 0.4361, 0.4734, 0.5017], ["Sc", 0.7939, 0.7622, 0.8529], ["Sc", 0.4425, 0.298, 0.7694], ["O", 0.8111, 0.6992, 0.9106], ["O", 0.0884, 0.2217, 0.5207], ["Sc", 0.9617, 0.6009, 0.6485], ["O", 0.863, 0.3752, 0.9716], ["Mg", 0.7421, 0.9997, 0.8844], ["O", 0.6657, 0.5144, 0.7736], ["Mg", 0.5459, 0.4098, 0.9281], ["Mg", 0.7178, 0.4721, 0.6244], ["Mg", 0.4949, 0.3135, 0.8548], ["Sc", 0.0384, 0.307, 0.6265], ["O", 0.1226, 0.8994, 0.7482], ["O", 0.0761, 0.7367, 0.549], ["O", 0.8247, 0.5261, 0.662], ["O", 0.4377, 0.7274, 0.6436], ["Sc", 0.0919, 0.4539, 0.893], ["O", 0.4381, 0.4365, 0.7376], ["O", 0.8582, 0.848, 0.598], ["Sc", 0.9877, 0.9093, 0.7083], ["O", 0.5943, 0.2729, 0.9013], ["O", 0.2346, 0.2162, 0.9086], ["Sc", 0.8608, 0.0062, 0.6156], ["Sc", 0.5447, 0.279, 0.617], ["Sc", 0.0427, 0.0939, 0.5543], ["O", 0.478, 0.908, 0.5988], ["O", 0.12, 0.1702, 0.6057], ["Sc", 0.1147, 0.5916, 0.578], ["Mg", 0.3976, 0.8996, 0.6589], ["Mg", 0.1362, 0.1287, 0.9403], ["O", 0.8815, 0.0763, 0.5562], ["Mg", 0.2209, 0.9786, 0.708], ["O", 0.9891, 0.4794, 0.5192], ["O", 0.8778, 0.3865, 0.7907], ["Mg", 0.3946, 0.5161, 0.8648], ["O", 0.0396, 0.7847, 0.9403], ["Sc", 0.7174, 0.2206, 0.8585], ["Sc", 0.2974, 0.8756, 0.832], ["O", 0.5397, 0.7157, 0.9405], ["O", 0.3483, 0.8546, 0.7757], ["O", 0.436, 0.0715, 0.9065], ["Sc", 0.8179, 0.4438, 0.9076], ["O", 0.0728, 0.3731, 0.7543], ["O", 0.3495, 0.248, 0.7228], ["O", 0.6906, 0.8342, 0.5358], ["O", 0.9365, 0.3325, 0.5834], ["Sc", 0.2159, 0.7171, 0.9158], ["Sc", 0.1537, 0.8633, 0.5591], ["O", 0.6448, 0.3441, 0.8294], ["O", 0.2208, 0.4164, 0.7043], ["O", 0.033, 0.5386, 0.7007], ["O", 0.7546, 0.5306, 0.8589], ["Sc", 0.7551, 0.8258, 0.7614], ["O", 0.5056, 0.1224, 0.6333], ["O", 0.1103, 0.4705, 0.8324], ["O", 0.7802, 0.6996, 0.7994], ["O", 0.521, 0.009, 0.7948], ["Mg", 0.6258, 0.2674, 0.7036], ["Mg", 0.7838, 0.9728, 0.5271], ["Sc", 0.7276, 0.3285, 0.7775], ["Sc", 0.1588, 0.6264, 0.8263], ["Sc", 0.3167, 0.3285, 0.9335], ["Mg", 0.3604, 0.6665, 0.6893], ["O", 0.637, 0.7585, 0.8684], ["O", 0.1077, 0.9305, 0.6682], ["O", 0.8464, 0.1, 0.8654], ["O", 0.946, 0.0465, 0.7437], ["O", 0.2908, 0.829, 0.6961], ["Mg", 0.4861, 0.8976, 0.7533], ["O", 0.1314, 0.439, 0.6169], ["Sc", 0.4574, 0.0673, 0.5776], ["O", 0.2172, 0.863, 0.8912], ["Sc", 0.4494, 0.0722, 0.8429], ["Sc", 0.1824, 0.0205, 0.6258], ["O", 0.8231, 0.2828, 0.5215], ["O", 0.1754, 0.7842, 0.8145]]}, "structure_after_r2scan": {"lattice_angstrom": [[12.697, 0.0, 0.0], [0.0, 12.697, 0.0], [0.0, 0.0, 33.534]], "sites_fractional": [["Ga", 0.0024, 0.9462, 0.4765], ["In", 0.2114, 0.2549, 0.4858], ["Ga", 0.0386, 0.5359, 0.4742], ["In", 0.2444, 0.7337, 0.4755], ["Ga", 0.5393, 0.0268, 0.4797], ["In", 0.7445, 0.2136, 0.4742], ["Ga", 0.522, 0.5301, 0.4664], ["In", 0.7495, 0.7576, 0.4781], ["Sb", 0.1148, 0.3792, 0.4263], ["Sb", 0.3831, 0.1387, 0.4365], ["Sb", 0.1223, 0.8576, 0.4233], ["Sb", 0.3913, 0.6395, 0.4226], ["Sb", 0.6228, 0.3666, 0.4299], ["Sb", 0.9029, 0.1114, 0.4302], ["Sb", 0.6178, 0.8805, 0.428], ["Sb", 0.8912, 0.6361, 0.4292], ["Ga", 1.0, 0.2472, 0.3797], ["In", 0.2571, 0.0072, 0.3827], ["Ga", 0.9971, 0.7456, 0.3762], ["In", 0.2547, 0.5033, 0.3798], ["Ga", 0.4988, 0.2546, 0.3806], ["In", 0.7559, 0.0033, 0.3808], ["Ga", 0.508, 0.7602, 0.377], ["In", 0.756, 0.5005, 0.3824], ["Sb", 0.1164, 0.125, 0.3313], ["Sb", 0.3836, 0.375, 0.3313], ["Sb", 0.1164, 0.625, 0.3313], ["Sb", 0.3836, 0.875, 0.3313], ["Sb", 0.6164, 0.125, 0.3313], ["Sb", 0.8836, 0.375, 0.3313], ["Sb", 0.6164, 0.625, 0.3313], ["Sb", 0.8836, 0.875, 0.3313], ["Ga", 0.0, 0.0, 0.284], ["In", 0.25, 0.25, 0.284], ["Ga", 0.0, 0.5, 0.284], ["In", 0.25, 0.75, 0.284], ["Ga", 0.5, 0.0, 0.284], ["In", 0.75, 0.25, 0.284], ["Ga", 0.5, 0.5, 0.284], ["In", 0.75, 0.75, 0.284], ["Sb", 0.1164, 0.375, 0.2367], ["Sb", 0.3836, 0.125, 0.2367], ["Sb", 0.1164, 0.875, 0.2367], ["Sb", 0.3836, 0.625, 0.2367], ["Sb", 0.6164, 0.375, 0.2367], ["Sb", 0.8836, 0.125, 0.2367], ["Sb", 0.6164, 0.875, 0.2367], ["Sb", 0.8836, 0.625, 0.2367], ["Ga", 0.0, 0.25, 0.1893], ["In", 0.25, 0.0, 0.1893], ["Ga", 0.0, 0.75, 0.1893], ["In", 0.25, 0.5, 0.1893], ["Ga", 0.5, 0.25, 0.1893], ["In", 0.75, 0.0, 0.1893], ["Ga", 0.5, 0.75, 0.1893], ["In", 0.75, 0.5, 0.1893], ["Sb", 0.1164, 0.125, 0.142], ["Sb", 0.3836, 0.375, 0.142], ["Sb", 0.1164, 0.625, 0.142], ["Sb", 0.3836, 0.875, 0.142], ["Sb", 0.6164, 0.125, 0.142], ["Sb", 0.8836, 0.375, 0.142], ["Sb", 0.6164, 0.625, 0.142], ["Sb", 0.8836, 0.875, 0.142], ["Ga", 0.9939, 0.0046, 0.0936], ["In", 0.2401, 0.2562, 0.0933], ["Ga", 0.9947, 0.5052, 0.0924], ["In", 0.2573, 0.7404, 0.0931], ["Ga", 0.5014, 0.9973, 0.0949], ["In", 0.7518, 0.2477, 0.0957], ["Ga", 0.4945, 0.5085, 0.094], ["In", 0.7498, 0.7514, 0.0892], ["Sb", 0.0975, 0.3728, 0.043], ["Sb", 0.3805, 0.1243, 0.0516], ["Sb", 0.1162, 0.8713, 0.0501], ["Sb", 0.3842, 0.6205, 0.0385], ["Sb", 0.617, 0.3808, 0.0531], ["Sb", 0.8713, 0.1239, 0.0432], ["Sb", 0.6013, 0.8729, 0.0407], ["Sb", 0.8929, 0.6312, 0.0384], ["Ga", 0.9473, 0.2763, 0.9946], ["In", 0.2819, 0.9622, 0.0088], ["Ga", 0.055, 0.7392, 0.9938], ["In", 0.2171, 0.5133, 0.9963], ["Ga", 0.5016, 0.2533, 0.0094], ["In", 0.6995, 0.0385, 0.9986], ["Ga", 0.4713, 0.7703, 0.9848], ["In", 0.7603, 0.4765, 0.0016], ["Sc", 0.7069, 0.5363, 0.7099], ["O", 0.8415, 0.9492, 0.6749], ["O", 0.8089, 0.6677, 0.527], ["O", 0.7061, 0.5228, 0.571], ["O", 0.4389, 0.3345, 0.971], ["O", 0.5174, 0.9045, 0.6934], ["Sc", 0.656, 0.6376, 0.9147], ["O", 0.1729, 0.586, 0.4881], ["Sc", 0.5958, 0.5033, 0.8329], ["O", 0.3649, 0.8609, 0.9668], ["O", 0.2809, 0.3347, 0.5393], ["O", 0.2743, 0.0294, 0.8466], ["O", 0.2521, 0.5693, 0.7926], ["O", 0.6942, 0.3122, 0.6201], ["O", 0.6929, 0.142, 0.6897], ["O", 0.5847, 0.1547, 0.9849], ["O", 0.6887, 0.7049, 0.7202], ["O", 0.2135, 0.6327, 0.716], ["Mg", 0.7964, 0.0529, 0.7157], ["Mg", 0.8078, 0.8054, 0.6529], ["O", 0.2847, 0.0732, 0.5705], ["Sc", 0.2153, 0.774, 0.7518], ["Sc", 0.8041, 0.238, 0.5795], ["Mg", 0.6239, 0.0969, 0.778], ["Mg", 0.2938, 0.9904, 0.5181], ["O", 0.8421, 0.5475, 0.743], ["O", 0.6934, 0.0253, 0.9378], ["O", 0.6177, 0.6213, 0.4884], ["O", 0.5714, 0.2386, 0.7587], ["O", 0.0657, 0.0735, 0.8896], ["O", 0.8216, 0.2984, 0.8883], ["O", 0.9321, 0.6151, 0.591], ["O", 0.4947, 0.2176, 0.5611], ["Mg", 0.167, 0.5305, 0.6679], ["O", 0.1527, 0.1132, 0.7268], ["O", 0.9295, 0.7379, 0.6792], ["Sc", 0.0702, 0.0611, 0.7718], ["Mg", 0.9667, 0.3322, 0.5267], ["O", 0.1977, 0.4401, 0.9393], ["Sc", 0.9415, 0.1926, 0.8962], ["Sc", 0.441, 0.3531, 0.5405], ["Mg", 0.1748, 0.2665, 0.7307], ["Sc", 0.9356, 0.667, 0.7355], ["O", 0.7536, 0.9098, 0.8366], ["Mg", 0.3651, 0.1718, 0.6686], ["O", 0.9953, 0.9704, 0.8186], ["O", 0.0424, 0.2983, 0.8728], ["Mg", 0.1601, 0.7912, 0.6536], ["O", 0.906, 0.8204, 0.7531], ["O", 0.4902, 0.6337, 0.818], ["Mg", 0.0532, 0.9196, 0.8732], ["O", 0.9565, 0.7766, 0.8573], ["Sc", 0.9598, 0.6788, 0.906], ["Sc", 0.012, 0.3398, 0.8123], ["Sc", 0.9223, 0.4124, 0.7251], ["O", 0.0503, 0.6496, 0.7755], ["O", 0.5912, 0.8171, 0.7796], ["O", 0.3086, 0.2872, 0.6303], ["Sc", 0.4724, 0.5725, 0.6211], ["Sc", 0.5643, 0.7437, 0.6829], ["O", 0.5045, 0.6794, 0.5731], ["Mg", 0.8541, 0.5287, 0.5518], ["Mg", 0.5842, 0.8876, 0.8309], ["O", 0.3263, 0.6546, 0.8848], ["O", 0.2254, 0.0237, 0.957], ["O", 0.1112, 0.6223, 0.8879], ["O", 0.5923, 0.5571, 0.6585], ["O", 0.7507, 0.1774, 0.799], ["O", 0.8657, 0.1651, 0.628], ["Sc", 0.9073, 0.7605, 0.5574], ["O", 0.2965, 0.0316, 0.6626], ["Mg", 0.2783, 0.5028, 0.5179], ["O", 0.2424, 0.8532, 0.6073], ["Sc", 0.4022, 0.5536, 0.7756], ["O", 0.6107, 0.0826, 0.8644], ["O", 0.4639, 0.6639, 0.7298], ["O", 0.397, 0.3872, 0.8951], ["Sc", 0.8438, 0.0308, 0.807], ["O", 0.7354, 0.3598, 0.7155], ["O", 0.9975, 0.1971, 0.9535], ["O", 0.4091, 0.2115, 0.8236], ["O", 0.9405, 0.3197, 0.6778], ["Sc", 0.5662, 0.125, 0.9246], ["Sc", 0.3586, 0.3875, 0.6893], ["O", 0.0948, 0.1937, 0.8057], ["O", 0.2541, 0.5578, 0.5701], ["Mg", 0.7961, 0.2596, 0.6671], ["O", 0.2869, 0.829, 0.527], ["Sc", 0.3194, 0.9591, 0.9173], ["O", 0.662, 0.78, 0.6384], ["O", 0.4414, 0.4329, 0.8179], ["O", 0.1112, 0.6518, 0.6351], ["Mg", 0.2789, 0.4338, 0.6064], ["O", 0.0548, 0.9653, 0.5876], ["O", 0.4318, 0.8692, 0.8609], ["Mg", 0.6007, 0.0368, 0.6602], ["Mg", 0.5862, 0.6689, 0.7704], ["O", 0.4956, 0.311, 0.6727], ["Sc", 0.1423, 0.5154, 0.7482], ["Sc", 0.6462, 0.6462, 0.5452], ["O", 0.6839, 0.0066, 0.6094], ["O", 0.7312, 0.9861, 0.7616], ["O", 0.4481, 0.0062, 0.5207], ["O", 0.174, 0.6628, 0.9769], ["Mg", 0.2406, 0.2223, 0.5831], ["Mg", 0.8006, 0.5403, 0.8004], ["Sc", 0.1712, 0.1572, 0.8578], ["Sc", 0.3843, 0.7841, 0.5829], ["Sc", 0.631, 0.8674, 0.5917], ["O", 0.114, 0.986, 0.513], ["O", 0.8927, 0.8819, 0.5047], ["O", 0.3368, 0.5243, 0.6529], ["O", 0.4643, 0.4231, 0.592], ["O", 0.6828, 0.493, 0.9449], ["Mg", 0.0125, 0.8226, 0.7987], ["O", 0.5342, 0.5458, 0.8886], ["O", 0.6702, 0.0745, 0.4976], ["O", 0.9465, 0.5122, 0.9109], ["Sc", 0.4737, 0.7177, 0.8753], ["O", 0.4259, 0.4722, 0.5019], ["Sc", 0.787, 0.7585, 0.8534], ["Sc", 0.4281, 0.2952, 0.7709], ["O", 0.8032, 0.6957, 0.9109], ["O", 0.079, 0.2225, 0.5212], ["Sc", 0.9489, 0.5996, 0.6504], ["O", 0.8555, 0.3696, 0.9726], ["Mg", 0.7351, 0.9987, 0.8847], ["O", 0.6517, 0.5164, 0.7747], ["Mg", 0.5377, 0.4084, 0.929], ["Mg", 0.704, 0.4754, 0.6251], ["Mg", 0.4841, 0.3125, 0.8559], ["Sc", 0.0217, 0.3052, 0.6275], ["O", 0.1079, 0.8988, 0.7478], ["O", 0.0657, 0.7345, 0.55], ["O", 0.8109, 0.526, 0.6632], ["O", 0.4239, 0.7273, 0.6438], ["Sc", 0.0814, 0.4515, 0.8938], ["O", 0.4233, 0.4337, 0.7396], ["O", 0.8427, 0.8532, 0.5977], ["Sc", 0.9737, 0.9112, 0.7085], ["O", 0.5863, 0.2713, 0.9019], ["O", 0.2282, 0.2136, 0.9094], ["Sc", 0.8442, 0.0111, 0.616], ["Sc", 0.532, 0.2799, 0.6178], ["Sc", 0.0304, 0.0927, 0.5537], ["O", 0.4692, 0.9089, 0.5986], ["O", 0.1041, 0.1692, 0.6053], ["Sc", 0.1006, 0.589, 0.58], ["Mg", 0.3832, 0.8959, 0.6595], ["Mg", 0.1282, 0.1262, 0.9404], ["O", 0.8681, 0.0786, 0.5565], ["Mg", 0.2063, 0.9766, 0.7075], ["O", 0.987, 0.4852, 0.5218], ["O", 0.8632, 0.3833, 0.7907], ["Mg", 0.385, 0.5167, 0.866], ["O", 0.0313, 0.779, 0.9422], ["Sc", 0.7083, 0.2197, 0.859], ["Sc", 0.2872, 0.8732, 0.8323], ["O", 0.5314, 0.7167, 0.9402], ["O", 0.334, 0.8558, 0.7752], ["O", 0.4284, 0.0684, 0.9076], ["Sc", 0.8077, 0.4428, 0.9073], ["O", 0.0585, 0.3704, 0.7558], ["O", 0.3358, 0.2453, 0.7238], ["O", 0.6803, 0.8363, 0.5359], ["O", 0.9237, 0.3391, 0.5837], ["Sc", 0.2067, 0.7155, 0.9182], ["Sc", 0.1451, 0.8612, 0.5579], ["O", 0.6337, 0.3433, 0.8301], ["O", 0.2061, 0.4135, 0.7064], ["O", 0.0193, 0.5388, 0.7027], ["O", 0.7436, 0.5293, 0.8593], ["Sc", 0.741, 0.8225, 0.7627], ["O", 0.4906, 0.1234, 0.634], ["O", 0.0812, 0.4731, 0.8327], ["O", 0.7809, 0.6979, 0.7996], ["O", 0.5091, 0.0064, 0.7962], ["Mg", 0.6095, 0.2661, 0.7048], ["Mg", 0.7737, 0.9753, 0.5258], ["Sc", 0.7136, 0.3256, 0.778], ["Sc", 0.1365, 0.6268, 0.8273], ["Sc", 0.3086, 0.3263, 0.9345], ["Mg", 0.3454, 0.6666, 0.6898], ["O", 0.6288, 0.7531, 0.8684], ["O", 0.0924, 0.9322, 0.6673], ["O", 0.838, 0.0991, 0.865], ["O", 0.931, 0.0483, 0.7449], ["O", 0.2725, 0.8243, 0.6951], ["Mg", 0.4749, 0.895, 0.7547], ["O", 0.1142, 0.4393, 0.619], ["Sc", 0.4456, 0.0682, 0.5781], ["O", 0.2062, 0.8593, 0.8913], ["Sc", 0.4383, 0.0701, 0.8442], ["Sc", 0.1701, 0.0209, 0.625], ["O", 0.8159, 0.2871, 0.5211], ["O", 0.1644, 0.7836, 0.8146]]}, "definitions": "The barrier for holes is the channel's valence edge less the insulator's, and that for electrons is the insulator's conduction edge less the channel's. By our own rule, the glass's valence edge passes over one filled level for every 20 anions, which in oxides usually puts it 0.2 to 0.7 eV under the highest, and with nitrogen can put it further. Its conduction edge passes over up to as many empty levels that are spread over fewer than ten atoms.", "notes_on_the_results": {"caveats": ["The channel has next to no gap in this calculation, and any that the real one has would lower the barrier for electrons."]}, "run_times": ["r²SCAN and HSE06 on the channel's crystal in our DFT code (8 atoms): 296 s on 16 vCPUs (Intel Xeon).", "melt, quench and vibrations of the glass with PET-MAD, 6 runs (115 atoms): 2,374 to 2,617 s each on 4 vCPUs (AMD EPYC).", "r²SCAN relaxation of the glass in our DFT code, 6 runs (115 atoms): 91 to 563 s each on 16 vCPUs (AMD EPYC, Intel Xeon).", "levels of the glass in our DFT code, once with HSE06 and twice with dielectric-dependent PBE0, 6 runs (115 atoms): 310 to 725 s each on 16 vCPUs (AMD EPYC, Intel Xeon).", "melt and quench of the insulator on the channel with PET-MAD, 10 runs (284 atoms): 1,223 to 1,966 s each on 16 vCPUs (AMD EPYC).", "r²SCAN relaxation of the stack in our DFT code, 10 runs (284 atoms): 447 to 1,170 s each on 16 vCPUs (AMD EPYC, Intel Xeon)."]}